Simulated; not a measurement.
{"formula": "MnNbS4", "space_group": "P2/m", "property": "relaxed structure and formation energy", "method": {"name": "r²SCAN+rVV10", "program": "dft", "known_error": "On layered crystals in our tests, it missed measured formation enthalpies by 0.08 eV per atom and volumes by 1.9% on average. Its competing phases and elements may have used one too. Put on one zero, their energies agreed within 0.13 meV per atom in nine of ten, but about one magnetic run in fifty ended in another state."}, "notes": ["A learned potential took the relaxation's first steps, and DFT finished it. No distortion of lower symmetry was looked for, except any that an order of spins or orbitals brings, so the crystal may be unstable against one.", "The hull is built from a list of measured and predicted phases of these elements, in the same method. Most of those were relaxed by a learned potential and then loosely by DFT, which in a few left the potential's cell as it was.", "In our tests the cohesive energies of 22 transition metals missed by 0.4 eV per atom on average, and a compound carries its elements' errors in proportion.", "The states at the Fermi level are averaged over about 0.1 eV.", "A label such as S1 counts that element's sites, in the structure's order.", "The formation energy is relative to antiferromagnetic δ-Mn (lower in r²SCAN+rVV10 than its usual form), bcc Nb and orthorhombic S₈.", "Our list of phases has no other structure of this formula, so none was compared.", "Without a U, r²SCAN+rVV10 can turn an insulating sulfide or selenide with moments into a metal, as r²SCAN did GaV₄S₈ in our tests, though most such metals had no gap in HSE06 either.", "r²SCAN+rVV10 can give a metal moments that are too large, or that the real one lacks, and can choose the wrong order."], "structure": {"cell": {"a": 5.923, "b": 3.436, "c": 6.152, "beta": 107.84}, "sites": [["Mn", "1a", 0, 0, 0], ["Nb", "1e", 0.5, 0.5, 0], ["S", "2m", 0.2433, 0, 0.756], ["S", "2n", 0.2391, 0.5, 0.2367]], "relaxed_in": "r²SCAN+rVV10", "before_relaxation": {"source": "a calculated one from the Alexandria database", "space_group": "P2/m", "cell": {"a": 5.688, "b": 3.349, "c": 6.95, "beta": 105.52}, "sites": [["Mn", "1a", 0, 0, 0], ["Nb", "1e", 0.5, 0.5, 0], ["S", "2m", 0.246, 0, 0.7747], ["S", "2n", 0.2162, 0.5, 0.2125]]}}, "values": {"formation_energy_eV_per_atom": -0.947, "energy_above_hull_meV_per_atom": 81, "cohesive_energy_eV_per_atom": 4.7, "band_gap_eV": 0.0, "states_at_fermi_level_per_eV_per_atom": 0.34, "unenhanced_sommerfeld_coefficient_mJ_per_K2_per_mol_of_atoms": 0.81, "density_g_per_cm3": 3.85, "volume_Å3_per_atom": 19.86, "magnetic_order": "ferromagnetic", "kind_of_order_is_decided_in_this_method": true, "net_moment_μB_per_formula_unit": 3.75, "dimensions_of_bonding": 2, "is_polar": false, "nearest_neighbours_Å": {"Mn–S": 2.38, "Nb–S": 2.43}, "neighbours": {"Mn": "6 S (2 at 2.38 and 4 at 2.41 Å) [MnS₆ octahedron]", "Nb": "6 S (2 at 2.43 and 4 at 2.47 Å) [NbS₆ octahedron]", "S1": "1 Mn at 2.38 Å and 2 Nb at 2.47 Å", "S2": "2 Mn at 2.41 Å and 1 Nb at 2.43 Å"}, "shortest_distances_of_other_pairs_Å": {"Mn–Nb": 3.42, "Mn–Mn": 3.44, "Nb–Nb": 3.44}, "lowest_mixture_of_other_formulas": [{"formula": "MnS2", "space_group": "P-3m1", "share_of_atoms": 0.417, "formation_energy_eV_per_atom": -0.8, "structure_is_by_analogy": true}, {"formula": "MnNb4S8", "space_group": "P6_3/mmc", "share_of_atoms": 0.361, "formation_energy_eV_per_atom": -1.325, "structure_is_from": "the Materials Project"}, {"formula": "NbS3", "space_group": "P2_1/m", "share_of_atoms": 0.222, "formation_energy_eV_per_atom": -0.973, "structure_is_from": "the Materials Project"}], "energy_above_that_mixture_meV_per_atom": 81}, "notes_on_the_results": {"notes": ["Through its 6 S, Mn shares edges with 2 Mn and 4 Nb. Through its 6 S, Nb shares edges with 4 Mn and 2 Nb.", "The strongest bonds, judged by their lengths, form layers, and the shortest contact between those is S–S at 3.56 Å."]}, "run_times": {"relaxation_and_ground_state": ["The learned potential PET-OMat, first guess at the structure, which DFT may not use (6 atoms): 9 s on 4 vCPUs (AMD EPYC).", "r²SCAN+rVV10 single point (6 atoms, 72 k-points, spin-polarised): 12 s on 4 vCPUs (AMD EPYC).", "r²SCAN+rVV10 single point, 21 runs (spin-polarised, light settings): from 6 s (6 atoms, 384 k-points) to 19 s (24 atoms, 105 k-points) on 16 vCPUs (AMD EPYC), summing to 3.4 min.", "r²SCAN+rVV10 relaxation, 9 runs (spin-polarised): from 17 s (6 atoms, 320 k-points, 6 steps) to 66 s (24 atoms, 216 k-points, 2 steps) on 16 vCPUs, summing to 5.0 min.", "r²SCAN+rVV10 single point with band energies (6 atoms, 864 k-points, bands at 499 k-points, spin-polarised): 32 s on 16 vCPUs (AMD EPYC).", "Together these used 2.4 vCPU-hours."]}}